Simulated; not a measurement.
{"material": "Fm-3m ThP(100) on P6₃mc MoN(10-10)", "family": "joints between two conductors", "design": {"substrate": "MoN", "film": "ThP", "fit": 1}, "method": "One abrupt interface between two stoichiometric slabs in vacuum, at 0 K, with the film strained to the substrate. Indices are on the axes of each space group's standard setting. Each crystal was relaxed beforehand in r²SCAN+rVV10 in VASP. The learned potential PET-MAD ranked its faces and endings, and with D3 chose the arrangement, and but for magnetic metals and some other magnets set the film's thinning and inner displacements and each slab's far face, which DFT holds as they are. r²SCAN+rVV10 in our DFT code (PAW, 480 eV, dipole correction) relaxed up to 6 Å on each side of the interface, and the same atoms of each slab alone, for up to three pairs of endings. The values are those of the pair with the highest work of separation less the cost of its two cuts, which is the potential's less what the bare slabs gain in DFT. That pair's bare substrate is then looked up in a table, made once beforehand, of the slabs that this library's calculations relaxed for the same cut of that face. The lowest in the same cell and on the same k-mesh is taken, unless one on another mesh, or in a smaller cell that tiles this one, is clearly lower. Any with more paired anions is passed over. The table's slab is run as it stands, in this cell and on this k-mesh, and here it's 0.17 J/m² lower than the search's own. So the work of separation, the substrate's bare levels and the contact potential are that slab's. The bare film is the search's own, and may not be its lowest.", "check_against_measurements": {"summary": "The works were compared with published values for 30 pairs. The 6 pairs of solid elements, whose values rest on estimated surface energies, were 0.27 J/m² off (root mean square), but the 24 of a metal on a carbide, nitride or boride, mostly measured as liquid drops and then raised by 28% (the median by which the solid metals' calculated surface energies exceed their liquids' measured surface tensions), were 1.3 J/m² too high on average, and their differences hardly beat predicting none (1.15 against 1.26 J/m²). The work functions of 41 faces, nearly all of elements, were 0.31 eV off, and 0.11 eV too low on average. Works between other compounds, and the distance, are unchecked. About a fifth of the library was added after this comparison: most of its magnets, ordered alloys and semimetals, every crystal of over 24 atoms, and those with Pr, Nd or a noble gas.", "properties": {"work of separation": {"bar": "missed, with an error in a change of 1.18 J/m², against a bar of 0.45 and 1.44 for predicting no change", "least_change_taken_as_resolved": "1.45 J/m²"}, "contact potential": {"bar": "missed, with an error in a change of 0.41 eV, against a bar of 0.30 and 0.82 for predicting no change", "least_change_taken_as_resolved": "0.45 eV"}}}, "warnings": ["Nothing tests how far the two crystals would react in time, or whether this interface could be grown. Other faces, endings or oxygen contents can give very different values."], "caution": "Some of these results are doubtful; see the notes after them.", "substrate": {"formula": "MoN", "space_group": "P6_3mc", "lattice_lengths_A": [5.733, 5.733, 5.637], "face": "(10-10)", "cells_in_the_ending": 1, "outer_planes_before_relaxing": "N₂, Mo₄ at 0.8 Å, N₂ at 1.7 Å, N₂ at 2.5 Å", "on_the_relaxed_bare_face": "each element's outermost atom lies at a depth of 0.0 Å for N and 0.7 Å for Mo", "bare_work_function_eV": 4.8}, "film": {"formula": "ThP", "space_group": "Fm-3m", "lattice_lengths_A": [5.854, 5.854, 5.854], "face": "(100)", "cells_in_the_ending": 1, "outer_planes_before_relaxing": "ThP, ThP at 2.9 Å", "on_the_relaxed_bare_face": "each element's outermost atom lies at a depth of 0.0 Å for P and 0.2 Å for Th", "note": "The lattice lengths are the unstrained crystal's, and the bare levels the strained film's.", "bare_work_function_eV": 2.84}, "fit": "2 cells of ThP(100) on 1 of MoN(10-10), with [010] along [0001], in 32.3 Å² and 64 atoms; the film is strained by −2.1% and −3.7% in the plane and +0.7% along its normal", "values": {"work_of_separation_J_per_m2": 2.29, "shortest_distance_across_A": 2.46, "contact_potential_eV": -1.96}, "standard_errors": {}, "definitions": {"work_of_separation_J_per_m2": "The energy to part the interface into two relaxed slabs, with the film still strained.", "shortest_distance_across_A": "The shortest distance between an atom of the substrate and one of the film.", "contact_potential_eV": "The film's work function less the substrate's, on the bare faces that join."}, "search": ["the learned potential PET-MAD, with D3's dispersion, relaxed 32 placings of 2 pairs of endings, and has a work of separation of 2.36 J/m² for this one, against its own bare slabs", "MoN ends, before relaxing and in one cell of its face, in N₂, Mo₄ at 0.8 Å, N₂ at 1.7 Å, N₂ at 2.5 Å", "ThP ends, before relaxing and in one cell of its face, in ThP, ThP at 2.9 Å"], "other_endings": ["with MoN ending in another arrangement of the same planes, the search's own cells rank 0.08 J/m² behind in the same DFT, and that pair was taken no further"], "bonding": "shortest distance across 2.46 Å (Th–N, the film's atom first); contacts within 1.17 times their covalent radii and 0.7 Å of both atoms' shortest: Th–N 12.4 per nm² at 2.46–2.78 Å, P–Mo 6.2 per nm² at 2.60 Å, Th–Mo 6.2 per nm² at 2.90–2.91 Å", "structure": {"cell_A": [[5.637, 0.0, 0.0], [0.0, 5.733, 0.0], [0.0, 0.0, 38.4]], "symbols": "N N Mo Mo Mo Mo N N N N Mo Mo Mo Mo N N N N Mo Mo Mo Mo N N N N Mo Mo Mo Mo N N N N Mo Mo Mo Mo N N N N Mo Mo Mo Mo N N Th P Th P Th P Th P Th P Th P Th P Th P", "substrate_atoms": 48, "positions_from_the_learned_potential_A": [[4.26, 2.86, 6.86], [4.22, 5.73, 6.85], [5.54, 4.35, 7.6], [5.55, 1.38, 7.6], [2.9, 1.47, 7.62], [2.9, 4.26, 7.61], [1.39, 2.86, 8.08], [1.44, 5.73, 8.08], [4.24, 4.29, 9.16], [4.24, 1.43, 9.17], [2.78, 2.87, 9.86], [2.8, 5.72, 9.9], [0.05, 0.0, 9.9], [0.02, 2.86, 9.98], [1.44, 4.3, 10.77], [1.45, 1.43, 10.77], [4.29, 5.73, 11.58], [4.11, 2.87, 11.59], [0.01, 1.55, 12.37], [0.01, 4.18, 12.37], [2.83, 4.42, 12.51], [2.83, 1.32, 12.51], [1.28, 5.73, 13.27], [1.46, 2.87, 13.27], [4.27, 1.43, 14.1], [4.27, 4.3, 14.1], [2.83, 0.0, 14.79], [2.79, 2.87, 14.92], [5.61, 2.87, 14.92], [0.01, 0.0, 15.06], [1.44, 1.43, 15.74], [1.43, 4.3, 15.74], [4.32, 2.87, 16.58], [4.08, 0.01, 16.56], [5.63, 4.42, 17.37], [0.0, 1.32, 17.35], [2.82, 1.56, 17.41], [2.81, 4.17, 17.39], [1.25, 2.87, 18.18], [1.56, 0.01, 18.2], [4.16, 4.34, 19.12], [4.29, 1.49, 19.12], [2.76, 2.82, 19.65], [2.89, 0.16, 20.23], [0.04, 5.68, 19.65], [5.52, 3.03, 20.28], [1.46, 4.37, 20.68], [1.33, 1.51, 20.67], [2.8, 0.14, 31.34], [2.81, 3.0, 31.55], [2.8, 3.01, 28.52], [2.8, 0.14, 28.53], [2.85, 0.14, 25.64], [2.75, 3.01, 25.54], [2.57, 2.98, 22.54], [3.08, 0.13, 22.77], [5.62, 3.0, 31.34], [5.62, 0.14, 31.55], [5.62, 0.14, 28.52], [5.62, 3.01, 28.53], [5.58, 3.01, 25.64], [0.03, 0.14, 25.54], [0.23, 0.12, 22.53], [5.35, 2.99, 22.79]], "relaxed_positions_A": [[4.26, 2.86, 6.86], [4.22, 5.73, 6.85], [5.54, 4.35, 7.6], [5.55, 1.38, 7.6], [2.9, 1.47, 7.62], [2.9, 4.26, 7.61], [1.39, 2.86, 8.08], [1.44, 5.73, 8.08], [4.24, 4.29, 9.16], [4.24, 1.43, 9.17], [2.78, 2.87, 9.86], [2.8, 5.72, 9.9], [0.05, 0.0, 9.9], [0.02, 2.86, 9.98], [1.44, 4.3, 10.77], [1.45, 1.43, 10.77], [4.29, 5.73, 11.58], [4.11, 2.87, 11.59], [0.01, 1.55, 12.37], [0.01, 4.18, 12.37], [2.83, 4.42, 12.51], [2.83, 1.32, 12.51], [1.28, 5.73, 13.27], [1.46, 2.87, 13.27], [4.27, 1.43, 14.1], [4.27, 4.3, 14.1], [2.83, 0.0, 14.79], [2.79, 2.87, 14.92], [5.61, 2.87, 14.92], [0.01, 0.0, 15.06], [1.45, 1.43, 15.75], [1.43, 4.3, 15.75], [4.32, 2.89, 16.58], [4.09, 0.02, 16.57], [5.62, 4.42, 17.35], [0.01, 1.34, 17.34], [2.83, 1.57, 17.4], [2.8, 4.17, 17.4], [1.24, 2.89, 18.22], [1.56, 0.03, 18.22], [4.15, 4.33, 19.1], [4.3, 1.46, 19.08], [2.77, 2.73, 19.69], [2.9, 0.23, 20.22], [0.05, 5.57, 19.68], [5.56, 3.09, 20.23], [1.54, 4.36, 20.73], [1.28, 1.5, 20.73], [2.81, 0.2, 31.4], [2.82, 3.07, 31.62], [2.81, 3.07, 28.59], [2.81, 0.2, 28.6], [2.84, 0.21, 25.67], [2.79, 3.08, 25.59], [2.6, 3.12, 22.57], [3.07, 0.26, 22.82], [5.63, 3.06, 31.4], [5.63, 0.2, 31.62], [5.63, 0.2, 28.59], [5.63, 3.07, 28.6], [5.61, 3.08, 25.67], [0.02, 0.21, 25.59], [0.21, 0.25, 22.55], [5.38, 3.13, 22.82]], "largest_force_eV_per_A": 0.077}, "notes_on_the_results": {"warnings": ["Alone, the slab of MoN has rearranged, moving an atom of N by 1.3 Å. Its bare levels are that slab's, and the work is measured against it.", "The method joins the film to the table's slab again only where under 0.5 J/m² of work is left, so this joined cell is the search's own, and may not be the lowest. A lower one would have a higher work, and could have another line-up and dipole.", "The comparison with measurements had each search's own bare slabs and joined cell, so it doesn't test a work that is found this way."]}, "run_times": ["structure search with the learned potential PET-MAD and D3 (64 atoms): 173 s on 16 vCPUs (AMD EPYC).", "r²SCAN+rVV10 relaxation of a slab in our DFT code, 5 runs (16 to 64 atoms): 30 to 319 s each on 16 vCPUs (Intel Xeon).", "r²SCAN+rVV10 single point of a slab in our DFT code, 5 runs (16 to 64 atoms): 33 to 110 s each on 16 vCPUs (Intel Xeon).", "r²SCAN+rVV10 single point of the table's slab in our DFT code (48 atoms): 37 s on 16 vCPUs (AMD EPYC)."]}